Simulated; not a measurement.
{"formula": "Ta2NbW3Mo6", "space_group": "Immm", "property": "surface energy and work function", "of": {"face": "(0 1 1)", "terminations": ["Nb, with Mo at 0.48 Å beneath it as cut", "Mo, with W at 0.49 Å, Mo at 0.96 Å, Ta at 1.44 Å, Mo at 1.92 Å, W at 2.40 Å, Mo at 2.89 Å and Ta at 3.36 Å beneath it as cut"]}, "method": {"name": "r²SCAN on a slab", "program": "dft", "known_error": "In our r²SCAN tests, work functions were 0.2 eV too low on average and up to 0.7 (37 faces of 16 crystals), and five elements' mean surface energies within 21% of measurement; compounds' are untested."}, "notes": ["The surface stress is rough: in our test on one face of a metal, it went from 0.8 to 1.9 N/m with the mesh and the thickness.", "The cut breaks 17.8 W–Mo (2.76 to 2.77 Å), 14.9 Mo–Mo (3.18 to 3.19 Å), 11.9 Nb–Mo (2.76 Å), 8.9 Nb–W (3.19 Å), 5.9 Ta–Mo (2.76 Å) and 5.9 Ta–W (3.19 Å) bonds per nm², for the two new faces together.", "The slab's two sides differ, so its energy and stress are their means, and any pair of numbers is in the order of the terminations.", "The slab is bare and stoichiometric. A learned potential (PET-OMat) chose its cut and starting positions, from which r²SCAN relaxed it, with its middle held. A reconstruction may have been missed, and no other thickness was tried.", "The values leave out spin–orbit coupling."], "structure": {"cell": {"a": 4.505, "b": 6.377, "c": 13.514}, "sites": [["Ta", "4i", 0, 0, 0.3335], ["Nb", "2a", 0, 0, 0], ["W", "2d", 0.5, 0, 0.5], ["W", "4j", 0.5, 0, 0.1675], ["Mo", "4h", 0, 0.2506, 0.5], ["Mo", "8l", 0, 0.2497, 0.1665]], "relaxed_in": "r²SCAN", "starting_structure": "a calculated one from the Alexandria database", "slab": {"atoms": 24, "thickness_A": 11.5, "surface_cell": {"a": 4.5, "b": 7.8, "gamma": 73.2}}}, "values": {"mean_surface_energy_J_per_m2": 3.53, "work_function_eV": [3.63, 3.87], "mean_tensile_surface_stress_averaged_over_directions_N_per_m": 2.9, "outer_atoms_move_out_from_slab_middle_A": [{"Nb": -0.17}, {"Mo": -0.19}]}, "ground_state": {"method": "r²SCAN", "program": "dft", "energy_above_hull_meV_per_atom": 3, "magnetic_order": "none"}, "notes_on_the_results": {"notes": ["Another cut of this face gives 3.51 J/m²."]}, "run_times": {"this_property": ["The learned potential PET-OMat, first guess at the structure, which DFT may not use (12 atoms): 8 s on 4 vCPUs (Intel Xeon).", "The learned potential PET-OMat, screening and relaxations of candidate slabs, 3 runs (at most 112 atoms): from 19 s (1 face) to 3.5 min (15 faces) on 16 vCPUs, summing to 4.4 min.", "r²SCAN relaxation in a fixed cell, 4 runs (cell with vacuum): from 21 s (24 atoms, 48 k-points, 6 steps) to 1.8 min (48 atoms, 20 k-points, 5 steps) on 16 vCPUs, summing to 4.9 min.", "r²SCAN single point, 8 runs: from 23 s (24 atoms, 108 k-points, cell with vacuum) to 3.7 min (48 atoms, 42 k-points, cell with vacuum) on 16 vCPUs, summing to 9.5 min.", "Together these used 5.0 vCPU-hours.", "These runs were for 4 cuts of its faces together."]}}